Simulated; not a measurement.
{"formula": "Rb2AgBrF3", "space_group": "Amm2", "property": "refractive index and optical absorption", "method": {"name": "r²SCAN by independent particles, moved to HSE06's gap, without excitons, local fields, phonons or spin–orbit coupling", "program": "dft", "known_error": "We have no test on magnets, and in our tests on 54 other crystals with direct gaps over 1.2 eV, it missed the refractive index measured below the gap by 3% on average."}, "notes": ["The onsets share the error of HSE06's gap. We have no test on such magnets, and in our tests on 44 magnetic insulators of 3d metals HSE06 missed the measured gap by 0.7 eV on average.", "The remaining notes are on the crystal's structure and ground state.", "r²SCAN can choose the wrong magnetic order, or give one to a crystal that really has none."], "caution": "Some of these results are doubtful; see the notes after them.", "structure": {"cell": {"a": 3.781, "b": 10.711, "c": 8.031}, "sites": [["Rb", "4d", 0, 0.2005, 0], ["Ag", "2b", 0.5, 0, 0.3031], ["Br", "2b", 0.5, 0, 0.6136], ["F", "2b", 0.5, 0, 0.0408], ["F", "4e", 0.5, 0.1939, 0.2828]], "relaxed_in": "r²SCAN", "starting_structure": "a calculated one from the Open Quantum Materials Database"}, "values": {"refractive_index_at_long_wavelengths": 1.74, "electronic_permittivity": 3.07, "refractive_index_at_589_nm": 1.05, "refractive_index_at_589_nm_by_polarisation": {"along a": 1.51, "along b": 1.57, "along c": 0.06}, "birefringence_at_long_wavelengths": 0.394, "birefringence_at_589_nm": 1.516, "abbe_number": null, "onset_of_direct_absorption_at_1_per_μm_eV": 1.93, "onset_above_band_gap_eV": 0.13, "onset_of_direct_absorption_at_10_per_μm_eV": 1.96, "direct_absorption_at_589_nm_per_μm": null, "efficiency_of_an_ideal_solar_cell_0.5_μm_thick_by_direct_absorption_percent": 11.1}, "ground_state": {"method": "r²SCAN", "program": "dft", "energy_above_hull_meV_per_atom": 26, "magnetic_order": "antiferromagnetic"}, "notes_on_the_results": {"notes": ["Every transition is moved up by 0.96 eV, which makes the least direct gap 1.82 eV, as in HSE06. That is also its band gap, to within 0.02 eV.", "The transition across r²SCAN's least direct gap is forbidden or nearly so: its Kane energy 2|p|²/m is under 0.01 eV. No transition at that point up to 3.0 eV higher has a mean Kane energy of 1 eV.", "The polarisations' onsets lie close together: their spread, from where one reaches 1 per μm to where all do, is 0.04 eV.", "Up to 9 eV, the mean ε₂, smoothed by 0.1 eV, has 6 peaks, of which the lowest in energy and the most prominent are 2.9 at 2.0 eV, 3.2 at 3.8 eV, 2.8 at 5.1 eV and 2.4 at 7.7 eV.", "Light of 589 nm lies above the direct gap, so the index there is the real part of a complex one, which we haven't tested and which can change fast with the wavelength. The mean index doesn't rise from 656 nm to 486, where it is 2.22 and 1.80, so it has no Abbe number.", "The mean indices, the absorption, its onsets and the efficiency are from n and k averaged over the three principal polarisations, whose permittivities are the eigenvalues of the complex tensor. The electronic permittivity is the mean of those eigenvalues in the static limit, and so needn't be the mean index squared. At 589 nm the three polarisations have indices of 0.06, 1.51 and 1.58, and coefficients 4πk/λ of 38, 0.11 and 0.51 per μm. Where the polarisations differ much, a real film or powder can be far from their mean, depending on its grains' size and orientation. For the first polarisation, ε₁ is negative, and a flat face would reflect 94% of the light, so the coefficient says how fast light dies away inside the crystal, and not how much of a beam is absorbed. No mean absorption is given at that wavelength, since at least one polarisation both absorbs and has a negative ε₁, with a reflectance of over 90%, so its coefficient is no fair measure of its absorption. Strong transitions at lower photon energies push at least one polarisation's ε₁ near or below zero there. Local fields and those transitions' lifetimes would move and weaken that resonance, so the values at this wavelength are only rough.", "Sunlight (AM1.5G) offers 19.7 mA/cm² above the band gap of 1.80 eV, of which a film 500 nm thick on a mirror, with no reflection at its front, absorbs 8.2. With only the radiative loss of a perfect absorber with that gap, a film's efficiency would be 11.1%. That is as uncertain as the absorption near the edge.", "At photon energies where a polarisation has a negative ε₁ and an ε₂ under 0.05, it reflects light and hardly absorbs it, so its k counts as zero in the absorption, the onsets and the efficiency. That holds for a uniform film, and for these smeared lines, which have no far tails. Lines with tails could absorb much of that light, and so could a film of very fine grains, unless all three ε₁ are negative. Counting that k would raise the efficiency from 11.1 to 12.4%.", "The shift exceeds the gap that it corrects, so the strength of the absorption near the edge is uncertain. Where that absorption is strong, the index is uncertain too, even at long wavelengths. In a magnet one shift for all transitions is crude, and those within an ion's own shell, which colour many such crystals, are missing.", "The order of its spins splits polarisations that the given structure makes alike, so the spread of the onsets is unsure, and the birefringence may owe something to that order.", "The remaining notes are on the crystal's structure and ground state.", "Without a U, the gap in r²SCAN of a compound with moments on an open d shell can be several times too narrow."]}, "run_times": {"this_property": ["HSE06 single point with band energies (14 atoms, 24 k-points, bands at 8 k-points, spin-polarised): 57 s on 16 vCPUs (Intel Xeon).", "r²SCAN single point with independent-particle optics (14 atoms, 192 k-points, 48-point k-mesh for the optics, 126 bands, k·p interpolation between the k-points, spin-polarised): 69 s on 16 vCPUs (Intel Xeon).", "r²SCAN single point with independent-particle optics (14 atoms, 192 k-points, 1 k-point for the optics, 21 empty bands, spin-polarised): 21 s on 16 vCPUs (AMD EPYC).", "Together these used 39 vCPU-minutes."]}}